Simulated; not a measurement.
{"material": "amorphous Zn₄₃In₃₀Ga₂₇ oxide", "nominal_atomic_percent": {"Ga": 11.82, "In": 13.13, "O": 56.24, "Zn": 18.82}, "how_its_cells_were_made": "The learned potential PET-MAD-S 1.6 cooled 6 melts of about 101 atoms (starting temperature 3200 to 3600 K) at 70 to 210 K/ps, with its pressure corrected to DFT's, to 45% of their starting temperature, and then to 300 K in a few ps. VASP, in r²SCAN+rVV10 without spin, then relaxed each glass's atoms and volume at 0 K. Springs kept the hot anions from pairing. So fast a quench leaves more disorder than a real glass has, and the composition may really crystallise or unmix.", "cells": 6, "density": {"method": "The volume that VASP's r²SCAN+rVV10 gave after the learned potential's quench.", "known_error": "It was 4% from the measured density (root mean square) in 45 oxide glasses and dense films.", "g_per_cm3": 6.0}, "thermal_conductivity": {"method": "Calculated by the harmonic theory of Allen and Feldman, in r²SCAN+rVV10 without spin, by our plane-wave PAW DFT code. That relaxed each cell's atoms again at its volume, to 0.003 eV/Å, and found its force constants by perturbation theory, at 500 eV and Γ. They were interpolated to 4×4×4 wavevectors, with the long-ranged forces of the Born charges. A mode's diffusivity sums its couplings to the others by the heat flux, and we gave that sum's delta function a Gaussian's standard deviation of 0.91 to 1 meV, which is four spacings of the lower half of the modes. The modes have Bose–Einstein statistics, and the structure is frozen at every temperature. Anharmonicity, the long free paths of sound waves, any electrons' heat and a film's interfaces are left out.", "known_error": "It usually reads low, and it failed its check on films. For about 55 bulk oxide glasses at room temperature, it gave a median 0.8 of the measured value, and 0.65 to 1.1 for eight in ten. About a quarter of those were measured as diffusivities, which we multiplied by our own heat capacities. For 19 oxide and nitride films the median was 0.8 too, but that range was 0.5 to 1.6, and it predicted the changes between one laboratory's films no better than assuming none. In–Zn and In–Ga–Zn oxides read 0.45 to 0.75, and no oxide of Hf or Zr could be checked. Other temperatures are nearly unchecked, and the cold values can be much lower still, as Si₃N₄'s was at 100 K.", "numerical_tests": "In tests on three to fourteen oxide cells each, other k-points, a higher cutoff or HSE06 moved the value at 300 K by under 2%. Twice the atoms moved Al₂O₃'s by 2%, and SiO₂'s by −1 ± 8%. VASP's force constants, with our own sum, agreed within 3% in two cells.", "cautions": ["Some of these results are doubtful; see the notes after them."], "at_300_k_w_per_m_k": 0.796, "its_standard_error_over_the_cells": 0.02, "by_cell_at_300_k_w_per_m_k": {"1": 0.782, "2": 0.781, "3": 0.827, "4": 0.846, "5": 0.809, "6": 0.731}, "thermal_diffusivity_at_300_k_mm2_per_s": 0.302, "by_temperature_w_per_m_k": {"100 K": 0.465, "150 K": 0.602, "200 K": 0.693, "250 K": 0.754, "300 K": 0.796, "400 K": 0.846, "500 K": 0.873, "600 K": 0.889}, "notes_on_the_results": {"cautions": ["In cell 5, the Bragg reflections are near or over our limit for a glass, so there may be some crystalline order."]}}, "minimum_thermal_conductivity": {"method": "Cahill and Pohl's formula, for comparison, with the speeds of sound from Voigt's averages of VASP's r²SCAN+rVV10 elastic constants. For those a learned potential proposed how the ions follow a strain.", "known_error": "For about 75 oxides and nitrides, the value at 300 K was a median 1.0 times the measured one, and 0.7 to 1.6 for eight in ten. Such cells' Young's moduli average about a fifth under the measured ones, so the speeds are probably a tenth low.", "longitudinal_and_transverse_speeds_km_per_s": [5.22, 2.61], "at_300_k_w_per_m_k": 0.97, "at_high_temperature_w_per_m_k": 1.1}, "thermodynamics": {"method": "Our harmonic sums over the same r²SCAN+rVV10 modes of our DFT code, at constant volume.", "known_error": "They weren't checked against measurements. They leave out anharmonicity, expansion, the glass transition and the configurational entropy.", "heat_capacity_j_per_g_k": {"100 K": 0.202, "150 K": 0.29, "200 K": 0.356, "250 K": 0.405, "300 K": 0.44, "400 K": 0.483, "500 K": 0.507, "600 K": 0.522}, "vibrational_entropy_at_300_k_j_per_k_and_mole_of_atoms": 22.1, "zero_point_energy_mev_per_atom": 61.8}, "vibrations": {"method": "Our sums over the same harmonic r²SCAN+rVV10 modes and Allen–Feldman diffusivities of our DFT code, with the cells pooled. A participation ratio is 1 where all atoms share a mode's energy equally.", "known_error": "They weren't checked against measurements. In four cells of various glasses, VASP's wavenumbers agreed within about 5 cm⁻¹ (root mean square). So small a cell describes the lowest band poorly, and overstates a localised mode's participation ratio.", "columns": ["per cent of the modes", "their mean diffusivity in mm²/s", "per cent of the conductivity at 300 K", "their mean participation ratio at Γ", "per cent of the infrared intensity at Γ, by the Born charges of every cell"], "by_wavenumber_per_cm": {"0 to 50": [1.9, 0.836, 6.5, 0.2, 0.2], "50 to 100": [9.6, 0.456, 18.2, 0.3, 1.4], "100 to 150": [12.9, 0.391, 20.5, 0.34, 2.2], "150 to 200": [10.0, 0.362, 14.5, 0.38, 4.1], "200 to 250": [8.9, 0.285, 9.7, 0.39, 5.6], "250 to 300": [7.0, 0.202, 5.2, 0.34, 6.1], "300 to 350": [6.7, 0.188, 4.3, 0.3, 10.7], "350 to 400": [6.1, 0.215, 4.3, 0.25, 15.1], "400 to 450": [6.0, 0.236, 4.2, 0.24, 15.7], "450 to 500": [6.2, 0.228, 3.9, 0.24, 11.8], "500 to 550": [6.1, 0.223, 3.5, 0.22, 8.8], "550 to 600": [5.5, 0.176, 2.3, 0.2, 6.1], "600 to 650": [5.3, 0.142, 1.6, 0.16, 4.8], "650 to 700": [3.9, 0.111, 0.8, 0.11, 3.5], "700 to 750": [2.8, 0.061, 0.3, 0.06, 2.6], "750 to 800": [1.1, 0.03, 0.1, 0.03, 1.1], "800 to 850": [0.1, 0.028, 0.0, 0.03, 0.2]}}, "dielectric_response": {"method": "Perturbation theory in r²SCAN+rVV10 by our DFT code, on a shifted 2×2×2 mesh, with the ions' part from the harmonic modes at Γ. One soft mode can dominate that part in a cell, so these are medians over every cell.", "known_error": "These weren't themselves checked against measurements. In 356 oxide cells both constants were a median 2% above those of a method in VASP, whose static constant erred by about 25% against measured oxides. That one was 1.6 to 1.8 times too high for five of nine films with much La or Zr, and only 0.4 to 0.6 of the four highest measured constants, those of Nb₂O₅, SrTa₂O₆, LaLuO₃ and a bismuth borate.", "electronic_dielectric_constant": 4.15, "static_dielectric_constant": 14.2, "mean_born_charges_e": {"Ga": 2.91, "In": 3.23, "O": -2.07, "Zn": 2.13}}, "notes_on_the_results": {"remarks": ["1 of the 6 melts showed Bragg peaks at first, and ended amorphous only when cooled again, faster."]}, "run_times": ["r²SCAN+rVV10 relaxation, perturbation theory with a field and Allen–Feldman sums in our DFT code, 6 runs (98 to 103 atoms): 553 to 726 s each on 16 vCPUs (AMD EPYC)."]}